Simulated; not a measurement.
{"film": "amorphous Ga–Zn oxide (Ga:Zn = 1:5)", "defect": "one added H", "method": "Plane-wave PAW DFT in VASP 6.6.1, with the potentials In_d, Ga_d_GW, Zn, O and H, at 450 eV, in a periodic amorphous cell of about 72 metal atoms, made self-consistent at the one k-point (¼, ¼, ¼). Each run begins with a rough one in PBEsol, which in a charged cell gives a BRMIX warning, as it starts from neutral atoms. Every run is a single point at a structure that r²SCAN relaxed in our DFT code, in a cell that a learned potential had quenched. A defect's structure is a minimum from a search about one site. It needn't be the lowest there, nor its charge the stable one. The cell has one defect for about 100 O, and a uniform background cancels any charge. Its O are matched to the perfect film's by the least movement, which also names any vacant site, and a distance from the defect is from the nearest of that site and its H. The O K edge is the absorption of X-rays by one O's 1s electron, in the dipole approximation, as the mean of three polarisations. The cell is made self-consistent, without spin, with a whole 1s electron or half of one taken from that O and from the cell, in the meta-GGA r²SCAN or LAK. With that density held, the empty levels are found at four special k-points. A line's energy is its level, plus the cost in total energy of the whole hole in the same functional, plus one constant for each method, which puts crystalline ZnO's highest peak at 537.6 eV, the median of seven published spectra, which span 1.1 eV. Lines are Gaussians, 1 eV wide at half height, and there are no vibrations or excitations of a second electron. Everything is for 528 to 548 eV. The edge is where the cross-section first reaches 0.25 Mb, the mean energy is weighted by it, and a peak is a maximum that stands out by 3% of the highest. An initial-state shift is the depth of r²SCAN's 1s level with no hole, less the mean in the perfect cell. For that, the levels of the half of the atoms that lie furthest from the defect are aligned with the perfect cell's. The O is the hydroxyl's, or at a vacancy the one within 4 Å whose level the vacancy changes most, up or down. It's compared with the O at the same site of the perfect film. A film's spectrum would be the mean over all its O. The initial-state shifts aren't corrected for the charged defect's periodic images or background. In, Ga and Zn count as bonded to O within 2.65, 2.35 and 2.5 Å, and to H within 2.45, 2.2 and 2.25, and H to O within 1.3.", "film's_making": "The film is modelled by 7 cubic, periodic and stoichiometric cells of 150 atoms, with no surface and no hydrogen of their own. A learned potential cooled each from a melt, at 30 K/ps from 1,900 to 700 K, at no pressure. Most compositions were cooled more slowly, but those like this one then tend to crystallise. 1 more of this film's cells was dropped for beginning to crystallise. r²SCAN relaxed the cells to zero pressure, though a cube keeps a shear stress of about 1 GPa, and aged them: it put a vacancy (neutral, and +2) or a proton at each O, or a hydride beside each metal atom, relaxed, undid that and relaxed again, and kept any form that was over 0.04 eV lower with no O–O or metal–metal bond. A wider search can still find lower ones. A sputtered or ALD film isn't made so, and its structure may differ.", "known_errors": "At three sites in r²SCAN with a whole hole, a 3×3×3 mesh in place of the four k-points changed the cross-section by 1% on average, and moved the edge and peaks by at most 0.1 eV, though a faint peak can come or go. No larger cell was tried, and no second code has repeated a spectrum.", "lab_check": "Six measured peaks of crystalline β-Ga₂O₃, In₂O₃ and Mg(OH)₂ were compared with our nearest ones. On the scale that we had fixed beforehand, from the highest peaks of ZnO and MgO, r²SCAN's with a whole hole were 1.0 eV off on average, or 30% of the peaks' spacing, which misses our bar of 15%. That matched different peaks of MgO, so after seeing the spectra we set the scale here on ZnO alone. On it the miss is 0.5 eV (15%) with a whole hole in either functional, which is no fresh test. Half a hole does as well on the oxides, but gives no separate first peak in the hydroxide. The heights weren't checked, and we found no measured spectrum of a film like these or of a defect.", "series": "O K edges: added H atoms in amorphous Ga–Zn oxide (Ga:Zn = 1:5)", "cell": {"name": "cell 5, site 116", "atoms_with_no_defect": "Ga12 Zn60 O78", "side_Å": 12.34, "film's_density_g/cm³": 5.27}, "charge": "+1", "hydrogen_is": "a hydroxyl", "atoms_within_4_Å_of_the_defect_or_described_below,_by_their_numbers_in_this_cell,_xyz_in_Å": "H 150: 0.00 0.00 0.00; O 137: 0.58 0.81 -0.19; O 84: -0.64 -1.39 0.50; Ga 7: 2.34 0.19 -0.56; Zn 50: 0.30 1.82 1.60; Zn 18: 0.44 -2.25 -0.95; Ga 2: -0.03 -1.39 2.22; Zn 21: -0.79 2.34 -1.12; O 125: 0.28 0.35 2.85; O 93: 2.34 -1.67 -0.50; O 142: 0.10 -1.40 -2.64; Zn 70: -2.50 -1.79 0.32; Ga 1: -1.49 -0.49 -2.79; O 116: -0.80 1.25 -2.89; O 91: -2.56 0.82 1.88; O 78: -2.77 -0.92 -1.57; O 112: -0.60 3.24 0.71; Zn 49: 0.95 0.27 -3.34; O 114: 2.50 0.74 -2.34; O 120: 1.60 -2.19 2.36; O 127: -2.76 2.25 -0.82; Zn 37: -2.47 2.53 1.13; O 131: 3.65 0.76 0.53", "O": "atom 137", "is": "a hydroxyl's O", "neighbours_(and_how_many_O_each_metal_has)": "Ga at 1.90 Å (4 O), Zn at 2.08 Å (4 O), Zn at 2.26 Å (5 O); H at 1.012 Å", "from_the_defect_Å": 1.01, "in_the_perfect_film": "Ga at 1.83 Å (4 O), Zn at 1.94 Å (4 O), Zn at 1.98 Å (5 O)", "moved_from_there_Å": 0.25, "initial-state_shift_in_r²SCAN_eV": 0.97, "of_which_the_change_from_the_perfect_film_eV": 1.27, "absorption_in_the_perfect_film": {"cross-section_in_Mb_at_every_0.5_eV_from_528_eV": {"r²SCAN, whole hole": "0.00 0.00 0.00 0.00 0.00 0.01 0.04 0.10 0.21 0.38 0.62 0.84 0.98 0.98 0.98 1.05 1.04 0.97 0.94 0.86 0.68 0.52 0.46 0.41 0.35 0.35 0.40 0.41 0.39 0.40 0.42 0.44 0.44 0.43 0.40 0.36 0.34 0.38 0.38 0.35 0.37", "r²SCAN, half a hole": "0.00 0.00 0.00 0.00 0.01 0.03 0.07 0.14 0.22 0.34 0.50 0.68 0.80 0.86 1.03 1.16 1.18 1.22 1.25 1.15 0.91 0.75 0.63 0.50 0.45 0.51 0.52 0.49 0.48 0.49 0.52 0.55 0.55 0.50 0.44 0.39 0.43 0.43 0.39 0.41 0.44", "LAK, whole hole": "0.00 0.00 0.00 0.00 0.00 0.01 0.04 0.10 0.21 0.38 0.61 0.84 0.99 0.98 0.98 1.03 1.01 0.94 0.88 0.81 0.66 0.51 0.45 0.39 0.33 0.34 0.39 0.39 0.37 0.38 0.40 0.43 0.43 0.42 0.39 0.35 0.34 0.37 0.38 0.35 0.38"}, "peaks_in_eV_(and_Mb)": {"r²SCAN, whole hole": "535.7 (1.06), 544.1 (0.44), 546.7 (0.40)", "r²SCAN, half a hole": "536.9 (1.25), 540.8 (0.53), 543.7 (0.55), 546.2 (0.44)", "LAK, whole hole": "535.7 (1.04), 544.1 (0.43), 546.7 (0.39)"}, "edge_eV": {"r²SCAN, whole hole": 532.15, "r²SCAN, half a hole": 532.16, "LAK, whole hole": 532.13}, "mean_energy_eV": {"r²SCAN, whole hole": 538.55, "r²SCAN, half a hole": 538.84, "LAK, whole hole": 538.52}}, "absorption_with_the_defect": {"cross-section_in_Mb_at_every_0.5_eV_from_528_eV": {"r²SCAN, whole hole": "0.00 0.00 0.00 0.00 0.00 0.00 0.00 0.00 0.00 0.02 0.05 0.12 0.25 0.48 0.74 0.93 0.97 0.96 1.05 1.24 1.28 1.11 1.08 1.23 1.29 1.08 0.77 0.58 0.47 0.40 0.38 0.40 0.41 0.39 0.37 0.37 0.39 0.39 0.33 0.28 0.28", "r²SCAN, half a hole": "0.00 0.00 0.00 0.00 0.00 0.00 0.00 0.00 0.01 0.03 0.07 0.13 0.23 0.37 0.56 0.73 0.79 0.81 0.91 1.12 1.25 1.24 1.10 0.95 0.93 1.09 1.24 1.25 1.11 0.86 0.70 0.64 0.57 0.51 0.50 0.53 0.52 0.43 0.36 0.35 0.38", "LAK, whole hole": "0.00 0.00 0.00 0.00 0.00 0.00 0.00 0.00 0.00 0.01 0.05 0.11 0.23 0.44 0.69 0.91 0.98 0.97 1.03 1.21 1.26 1.10 1.05 1.21 1.30 1.07 0.75 0.56 0.47 0.40 0.37 0.38 0.40 0.38 0.37 0.37 0.39 0.39 0.34 0.29 0.27"}, "peaks_in_eV_(and_Mb)": {"r²SCAN, whole hole": "537.8 (1.30), 539.8 (1.30)", "r²SCAN, half a hole": "538.2 (1.26), 541.3 (1.26), 545.7 (0.54)", "LAK, whole hole": "537.8 (1.28), 539.9 (1.31)"}, "edge_eV": {"r²SCAN, whole hole": 533.99, "r²SCAN, half a hole": 534.1, "LAK, whole hole": 534.07}, "mean_energy_eV": {"r²SCAN, whole hole": 539.59, "r²SCAN, half a hole": 540.29, "LAK, whole hole": 539.62}}, "change_from_the_perfect_film_eV": {"edge": {"r²SCAN, whole hole": 1.85, "r²SCAN, half a hole": 1.94, "LAK, whole hole": 1.93}, "mean energy": {"r²SCAN, whole hole": 1.04, "r²SCAN, half a hole": 1.45, "LAK, whole hole": 1.1}}, "run_times": ["r²SCAN ground state, with core levels and field gradients, in VASP, 2 runs (150 to 151 atoms): 345 to 395 s each on 16 vCPUs (AMD EPYC).", "r²SCAN single point with a core hole, and its absorption at that density, in VASP, 2 runs (150 to 151 atoms): 1,314 to 1,663 s each on 16 vCPUs (Intel Xeon).", "r²SCAN single point with half a core hole, and its absorption at that density, in VASP, 2 runs (150 to 151 atoms): 1,265 to 1,694 s each on 16 vCPUs (AMD EPYC).", "LAK single point with a core hole, and its absorption at that density, in VASP, 2 runs (150 to 151 atoms): 1,197 to 2,936 s each on 16 vCPUs (AMD EPYC, Intel Xeon).", "LAK ground state, with core levels and field gradients, in VASP, 2 runs (150 to 151 atoms): 346 to 449 s each on 16 vCPUs (AMD EPYC, Intel Xeon)."]}